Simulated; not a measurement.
{"formula": "Y4Ga3Sn", "space_group": "Imm2", "property": "electric field gradients and quadrupole couplings", "method": {"name": "r²SCAN", "program": "dft", "known_error": "In our tests on 74 crystals, none a known magnet or with a U, 83 quadrupole couplings lay typically 10% from the measured ones, but small ones can be far off, and in four salts with nearly degenerate d orbitals Fe's Mössbauer splittings were mostly 1.6 to 3 times too large."}, "notes": ["The gradients are for atoms at rest. Vzz is the tensor's principal value of largest size. A coupling is the size of eQVzz/h, for the isotope's tabulated quadrupole moment Q (Stone, IAEA, INDC(NDS)-0833, 2021). A site's number counts its element's sites in the structure's order.", "Spin–orbit coupling is left out, which can move the gradients at and beside Sn. In our tests it moved some heavy elements' by next to nothing, and Bi's in Bi₂Se₃ by over half.", "The gradients are those of the magnetic state, whose order, uneven filling of the orbitals or slight distortion can give a site a gradient or an asymmetry that the structure's symmetry forbids. Where it makes a site's atoms differ, the largest is given. An NQR line leaves out the hyperfine field of that order, which would split it."], "caution": "Some of these results are doubtful; see the notes after them.", "values": {"sites": {"Y1": {"Vzz_1e21_V_per_m2": -0.82, "asymmetry": 0.55}, "Y2": {"Vzz_1e21_V_per_m2": -0.4, "asymmetry": 0.33}, "Y3": {"Vzz_1e21_V_per_m2": 0.9, "asymmetry": 0.78}, "Y4": {"Vzz_1e21_V_per_m2": 1.22, "asymmetry": 0.02}, "Ga1": {"Vzz_1e21_V_per_m2": -5.18, "asymmetry": 0.51, "Vzz_axis": "along a", "isotope": "69Ga", "quadrupole_coupling_size_MHz": 21.4, "highest_NQR_line_MHz": 11.2}, "Ga2": {"Vzz_1e21_V_per_m2": 3.78, "asymmetry": 0.75, "Vzz_axis": "along a", "isotope": "69Ga", "quadrupole_coupling_size_MHz": 15.6, "highest_NQR_line_MHz": 8.51}, "Ga3": {"Vzz_1e21_V_per_m2": 3.13, "asymmetry": 0.88, "Vzz_axis": "along a", "isotope": "69Ga", "quadrupole_coupling_size_MHz": 12.9, "highest_NQR_line_MHz": 7.26}, "Sn": {"Vzz_1e21_V_per_m2": -10.5, "asymmetry": 0.22}}}, "structure": {"cell": {"a": 4.25, "b": 4.255, "c": 21.922}, "sites": [["Y", "2a", 0, 0, 0], ["Y", "2a", 0, 0, 0.3928], ["Y", "2b", 0, 0.5, 0.1464], ["Y", "2b", 0, 0.5, 0.7578], ["Ga", "2a", 0, 0, 0.5304], ["Ga", "2a", 0, 0, 0.8606], ["Ga", "2b", 0, 0.5, 0.2866], ["Sn", "2b", 0, 0.5, 0.6123]], "relaxed_in": "r²SCAN", "starting_structure": "a calculated one, made by putting other elements into a structure from the Materials Project or the Crystallography Open Database and relaxing it with the learned potential PET-OMat"}, "ground_state": {"method": "r²SCAN", "program": "dft", "energy_above_hull_meV_per_atom": 20, "magnetic_order": "ferrimagnetic", "kind_of_order_is_decided_in_this_method": false}, "notes_on_the_results": {"notes": ["By Löwdin's projections, Ga1's p orbital along the axis of Vzz holds 0.97 electrons, and the two across it 0.79 each on average; Ga2's p orbital along the axis of Vzz holds 0.75 electrons, and the two across it 0.92 each on average; Ga3's p orbital along the axis of Vzz holds 0.76 electrons, and the two across it 0.92 each on average. These counts move charge from anions to cations, so they compare only between sites with like neighbours, and to about 0.03 electron. In our tests an imbalance of under 0.2 electron followed the gradient poorly.", "At Y1, Y2, Y3, Y4 and Sn, a coarser mesh of k-points may change the gradient by up to a quarter, or by 0.04 × 10²¹ V/m² where it is small.", "Where the asymmetry is near 1, Vzz's sign and axis say little.", "The remaining notes are on the crystal's structure and ground state.", "Another structure of this formula, one from Alexandria in space group Pmm2, lies 10 meV per atom below the crystal.", "The magnetic order is undecided. DFT often gives a metal weak moments that the real one lacks, so this one's may not be real.", "The search for the ground state also went on from the structure and moments of another calculation of this crystal, which had ended lower than its usual starts, and whose times aren't counted here. That calculation began from the same starting structure."]}, "run_times": {"this_property": ["r²SCAN single point with electric field gradients, 2 runs (8 atoms, spin-polarised): 6.5 min (945 k-points) and 32 min (2,160 k-points) on 4 vCPUs (Intel Xeon).", "r²SCAN single point (8 atoms, 480 k-points, spin-polarised): 4.3 min on 4 vCPUs (Intel Xeon).", "Together these used 2.8 vCPU-hours."]}}